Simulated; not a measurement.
{"formula": "C13H14FNO6", "space_group": "P-1", "property": "orbital make-up of the electronic states", "method": {"name": "r²SCAN+rVV10, with Löwdin's projections of the states", "program": "our DFT code", "known_error": "In our tests on 61 crystals, our DFT code and VASP agreed within 0.05 eV on a centre and 1 point on a share nine times in ten, but another choice of orbitals often changes a share by 10 to 60% of itself, and typically moves a centre by 0.1 eV, or by 0.3 for an early metal's d and 0.7 for a metal's p."}, "notes": ["Our DFT code projects the states on free atoms' orbitals, made orthogonal by Löwdin's method, and our own script averages over energy, so counts and shares are approximate.", "A shell's centre is the mean energy of the middle 80% of its filled states, over all its element's atoms, and its marks are the means around their 10% and 90% points. Its count includes its share of the bonds, so a formally empty shell has one too.", "What a shell has below the lowest energy that is counted, as in the 2s bands of N, O and F, is left out, so its count can be short.", "Energies are from the valence-band top, and states are counted down to −12 eV. A shell may have gaps between its marks, so its centre is a mean and needn't be a level. Weight in a distant band can pull a mark far out, and the centre too.", "The shares of the highest filled and the lowest empty state are means over any states that are degenerate with them. Those within 0.3 eV can differ, since a flatter band nearby can outweigh that state.", "The rest of the states lies in shells that aren't named, such as most elements' outer s, or in no orbital, as between the atoms.", "The remaining notes are on the crystal's structure and ground state.", "In a crystal of molecules, the gap in r²SCAN+rVV10 was typically 35 to 45% narrower than by G₀W₀ in our tests."], "values": {"filled_shells": {"C 2p": {"electrons_per_atom": 2.7, "centre_eV": -4.54, "lower_mark_eV": -9.1, "upper_mark_eV": -1.1}, "H 1s": {"electrons_per_atom": 0.7, "centre_eV": -4.62, "lower_mark_eV": -9.6, "upper_mark_eV": -2.0}, "O 2p": {"electrons_per_atom": 4.4, "centre_eV": -3.49, "lower_mark_eV": -8.0, "upper_mark_eV": -0.8}, "N 2p": {"electrons_per_atom": 2.0, "centre_eV": -7.62, "lower_mark_eV": -9.8, "upper_mark_eV": -6.2}, "F 2p": {"electrons_per_atom": 5.3, "centre_eV": -4.73, "lower_mark_eV": -8.1, "upper_mark_eV": -2.4}}, "shares_within_0.3_eV_of_the_valence_band_top_percent": {"C 2p": 65, "O 2p": 32, "F 2p": 1, "the rest": 2}, "shares_within_0.3_eV_of_the_conduction_band_bottom_percent": {"O 2p": 43, "C 2p": 27, "N 2p": 27, "the rest": 3}, "shares_of_the_highest_filled_state_percent": {"C 2p": 64, "O 2p": 32, "F 2p": 1, "the rest": 2}, "shares_of_the_lowest_empty_state_percent": {"O 2p": 42, "C 2p": 27, "N 2p": 27, "the rest": 3}}, "structure": {"cell": {"a": 7.325, "b": 7.876, "c": 12.393, "alpha": 90.14, "beta": 75.78, "gamma": 67.83}, "sites": [["C", "2i", 0.0318, 0.3131, 0.3895], ["C", "2i", 0.0329, 0.1842, 0.7053], ["C", "2i", 0.1766, 0.6682, 0.2317], ["C", "2i", 0.2049, 0.4909, 0.2915], ["C", "2i", 0.186, 0.6661, 0.5643], ["C", "2i", 0.2063, 0.6318, 0.1075], ["C", "2i", 0.226, 0.4617, 0.0626], ["C", "2i", 0.2222, 0.761, 0.0314], ["C", "2i", 0.2511, 0.4245, 0.949], ["C", "2i", 0.2522, 0.7235, 0.9173], ["C", "2i", 0.2619, 0.5559, 0.8763], ["C", "2i", 0.3858, 0.0589, 0.6944], ["C", "2i", 0.468, 0.1568, 0.6025], ["H", "2i", 0.1064, 0.3157, 0.4553], ["H", "2i", 0.1233, 0.1874, 0.3326], ["H", "2i", 0.1863, 0.7764, 0.5117], ["H", "2i", 0.2197, 0.3544, 0.1162], ["H", "2i", 0.2561, 0.6775, 0.6307], ["H", "2i", 0.2603, 0.2921, 0.9183], ["H", "2i", 0.2661, 0.8269, 0.8625], ["H", "2i", 0.2779, 0.5341, 0.5135], ["H", "2i", 0.2814, 0.5272, 0.788], ["H", "2i", 0.3715, 0.9279, 0.4372], ["H", "2i", 0.3874, 0.9291, 0.6627], ["H", "2i", 0.3846, 0.1796, 0.5386], ["H", "2i", 0.4688, 0.0335, 0.7586], ["H", "2i", 0.459, 0.2887, 0.6356], ["O", "2i", 0.0291, 0.4707, 0.3261], ["O", "2i", 0.0573, 0.1001, 0.6182], ["O", "2i", 0.1134, 1.0123, 0.1632], ["O", "2i", 0.1761, 0.1751, 0.7555], ["O", "2i", 0.2891, 1.022, -0.0028], ["O", "2i", 0.3665, 0.3907, 0.3054], ["N", "2i", 0.2085, 0.9435, 0.0668], ["F", "2i", 0.325, 0.7245, 0.2495]], "relaxed_in": "r²SCAN+rVV10", "starting_structure": "a measured one from the Crystallography Open Database"}, "ground_state": {"method": "r²SCAN+rVV10", "program": "our DFT code", "energy_above_hull_meV_per_atom": 338, "magnetic_order": "none"}, "notes_on_the_results": {"notes": ["The remaining notes are on the crystal's structure and ground state.", "Its volume ends 6% smaller than in the measured structure from which it began. The calculation leaves out thermal and zero-point expansion."]}, "run_times": {"this_property": ["Our DFT code, r²SCAN+rVV10 single point with density of states (70 atoms, 48 k-points, 360-point k-mesh for the density of states): 6.5 min on 16 vCPUs (Intel Xeon)."]}}